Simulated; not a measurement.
{"formula": "ZrNi4Zn", "space_group": "F-43m", "property": "phonon-limited electrical resistivity", "method": {"name": "Harmonic phonons and their coupling to the electrons by linear response in r²SCAN, without spin–orbit coupling, and then the Boltzmann equation, whose result our own script scales to the converged plasma energy", "program": "dft", "known_error": "In our tests it gave 0.35 to 1.6 times the measured resistivities of 37 compounds, and typically 0.85 times."}, "notes": ["The mesh of phonons stands for a supercell 12 Å wide. The electrons' smearing of 0.4 eV, with which the phonons were calculated, can hide a weak charge-density wave. For the sums over the Fermi surface, the phonons and their coupling were interpolated onto a much denser mesh.", "The wire is a square one along an edge of the cubic cell, whose walls scatter every electron diffusely. Wires in other directions may differ: in our two tests on cubic metals, they gave up to 7% more in NiAl, and about twice as much in ReO₃.", "In our tests on 20 superconductors, λ in r²SCAN was typically 1.5 times the value inferred from experiment."], "caution": "Some of these results are doubtful; see the notes after them.", "values": {"resistivity_300K_microohm_cm": 33, "resistivity_rise_300K_percent_per_K": 0.36, "resistivity_77K_microohm_cm": 5.2, "resistivity_of_8nm_wire_along_best_of_three_axes_300K_microohm_cm": 49, "current_weighted_mean_free_path_300K_nm": 5.4, "drude_lifetime_300K_fs": 17, "electronic_thermal_conductivity_by_wiedemann_franz_300K_W_per_m_K": 22, "plasma_energy_eV": 2.9, "root_mean_square_fermi_speed_1e6_m_per_s": 0.27, "states_of_both_spins_at_fermi_level_per_eV_per_atom": 0.55, "electron_phonon_coupling_lambda": 0.24, "transport_electron_phonon_coupling": 0.26, "phonon_energy_below_which_half_of_the_transport_coupling_lies_meV": 14, "phonon_energy_below_which_half_of_the_resistivity_at_77K_lies_meV": 13}, "structure": {"cell": {"a": 6.711}, "sites": [["Zr", "4a", 0, 0, 0], ["Ni", "16e", 0.6241, 0.6241, 0.6241], ["Zn", "4c", 0.25, 0.25, 0.25]], "relaxed_in": "r²SCAN", "starting_structure": "a calculated one from the Materials Project"}, "ground_state": {"method": "r²SCAN", "program": "dft", "energy_above_hull_meV_per_atom": 0, "magnetic_order": "none"}, "notes_on_the_results": {"notes": ["In μΩ cm, the resistivity is 1207 times the transport coupling, λ_tr, over the square of the plasma energy in eV, times 0.95 for how fully 300 K excites the phonons, and times 0.92 for the rest: the current favours the states that scatter least, and the bands change within kT of the Fermi level. The rise with temperature and the value at 77 K are by Ziman's formula, which at 77 K lay 10 to 80% above the full Boltzmann equation in our tests.", "The mean free path isn't scaled to the converged plasma energy, and its convergence with the mesh for the Fermi surface wasn't checked. With an eighth of the points on the mesh for the Fermi surface, the resistivity comes out 3% lower, and the wire's differs by 1%. The full mesh's density of states is within 3% of the converged one. The phonons' own mesh wasn't refined. At q = (0.5, 0.5, 0.5) in the reciprocal axes of the cell that is given, where a distortion would double the primitive cell, the phonons are merely interpolated, so an instability there could be missed."]}, "run_times": {"this_property": ["r²SCAN single point, 2 runs (6 atoms): 7 s (5×5×5 k-mesh) and 10 s (11×11×11 k-mesh) on 4 vCPUs (Intel Xeon).", "r²SCAN relaxation (6 atoms, 8×8×8 k-mesh, 2 steps): 12 s on 4 vCPUs (Intel Xeon).", "r²SCAN DFPT electron–phonon coupling with its ground state, Boltzmann resistivity and Eliashberg equations (6 atoms, 432 k-points, 16-point q-mesh, 16,000-point fine k- and q-mesh): 55 min on 16 vCPUs (Intel Xeon).", "Together these used 15 vCPU-hours."]}}